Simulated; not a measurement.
{"formula": "PbScO2F", "space_group": "P4mm", "property": "refractive index and optical absorption", "method": {"name": "r²SCAN by independent particles, moved to HSE06's gap, without excitons, local fields, phonons or spin–orbit coupling", "program": "dft", "known_error": "In our tests on 54 crystals with direct gaps over 1.2 eV, it missed the refractive index measured below the gap by 3% on average, while Abbe numbers were about a quarter too high, and absorption near the edge was often only half the measured."}, "notes": ["If p, d or f levels of Pb form a band edge, spin–orbit coupling mixes them, which can shrink the spread between polarisations.", "The onsets share the error of HSE06's gap. In our tests on ten halides of Tl or Pb, HSE06 without spin–orbit coupling missed the measured gap by 0.3 eV on average, either way.", "In our tests on five halides of Tl or Pb, HSE06's gap with the coupling was 0.4 to 1.0 eV narrower than the measured one.", "The remaining notes are on the crystal's structure and ground state.", "The gap in r²SCAN is typically 20 to 30% too narrow, by our tests.", "With spin–orbit coupling a gap in r²SCAN is usually too narrow, so it needn't be nearer the real one than the gap without."], "caution": "Some of these results are doubtful; see the notes after them.", "structure": {"cell": {"a": 4.093, "c": 4.358}, "sites": [["Pb", "1a", 0, 0, 0], ["Sc", "1b", 0.5, 0.5, 0.3793], ["O", "2c", 0.5, 0, 0.2984], ["F", "1b", 0.5, 0.5, 0.8444]], "relaxed_in": "r²SCAN", "starting_structure": "a calculated one from the Open Quantum Materials Database"}, "values": {"refractive_index_at_long_wavelengths": 2.1, "electronic_permittivity": 4.43, "refractive_index_at_589_nm": 2.17, "refractive_index_at_589_nm_by_polarisation": {"across c": 2.22, "along c": 2.08}, "birefringence_at_long_wavelengths": 0.133, "birefringence_at_589_nm": 0.137, "abbe_number": 23, "onset_of_direct_absorption_at_1_per_μm_eV": 3.84, "onset_above_band_gap_eV": 0.2, "onset_of_direct_absorption_at_10_per_μm_eV": 4.88, "direct_absorption_at_589_nm_per_μm": 0, "efficiency_of_an_ideal_solar_cell_0.5_μm_thick_by_direct_absorption_percent": 0.2}, "ground_state": {"method": "r²SCAN", "program": "dft", "energy_above_hull_meV_per_atom": 29, "magnetic_order": "none"}, "notes_on_the_results": {"notes": ["Every transition is moved up by 0.62 eV, which makes the least direct gap 3.84 eV, as in HSE06. The band gap in HSE06 is 3.65 eV, and without phonons nothing is absorbed between the two.", "The transition across r²SCAN's least direct gap, at Z, is allowed: its Kane energy 2|p|²/m is 2.52 eV, as a mean over polarisations (0.00 across c and 7.6 along c).", "Some polarisation reaches 1 per μm at 3.84 eV, and at 3.98 eV all of them do, a spread of 0.13 eV. By axis, it is first reached at 3.98 eV across c and 3.84 eV along c.", "Up to 11 eV, the mean ε₂, smoothed by 0.1 eV, has peaks of 7.8 at 7.1 eV, 7.0 at 7.9 eV and 4.2 at 10.1 eV.", "Spin–orbit coupling, which is left out, narrows the least direct gap by 0.29 eV, and may move the onsets by as much."]}, "run_times": {"this_property": ["HSE06 single point with band energies (5 atoms, 5×5×5 k-mesh, bands at 7 k-points): 5 s on 16 vCPUs (AMD EPYC).", "r²SCAN single point with independent-particle optics (5 atoms, 250 k-points, 44 bands, k·p interpolation between the k-points): 29 s on 4 vCPUs (Intel Xeon).", "r²SCAN single point with independent-particle optics (5 atoms, 250 k-points, 1 k-point for the optics, 14 empty bands): 10 s on 4 vCPUs (Intel Xeon).", "Together these used 3.9 vCPU-minutes."]}}